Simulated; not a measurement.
{"series": "Cu on Ta's site in different crystals", "what_changes": "the host, in order of its band gap", "about": "These values are gathered from the members' own records, and the series may have further members that aren't given here. A pair of members is compared in the methods that have both. The methods disagree on it if two put it in opposite orders, each by more than any stated margin, and it's otherwise too close to tell if one is within that margin. Signs are counted likewise. A percentage is null where the mean size is within the margin. Agreement between methods doesn't show that they're right.", "quantities": [{"quantity": "the donor level, at which it stops being positive, in eV below the conduction-band bottom", "methods_and_checks": ["Each member is one guest atom in a supercell at one k-point, corrected for the cell's size, and usually by a larger cell in r²SCAN, which in narrow gaps has four. With VASP its structures were searched for in PBEsol and relaxed in r²SCAN, with rVV10 where that is named. The hybrids HSE06 and DD-RSH-CAM, in our DFT code, start mainly from those and from each other's, and r²SCAN's levels are set against HSE06's band edges, so the three aren't independent. Spin–orbit coupling is left out. Where an element has several sites, members may be on different ones. A value that isn't settled is left out, and the members' own records have further doubts. On 104 measured levels r²SCAN was 14% of the gap off on average, which passed our mark. It missed on 3d metals on a site and in Ge. On 105 measured levels HSE06 was 13% of the gap off on average, which passed our mark. It missed on 3d metals on a site, on interstitials and in Ge. On 98 measured levels DD-RSH-CAM was 16% of the gap off on average, which passed our mark. It missed on 3d metals on a site, on interstitials, in Ge, on single acceptors, on interstitial hydrogen and on 3d metals. The tests of the method as it's run here weren't blind: the calculation, and our rules for which values count, were refined after results on those cases had been seen, though nothing was fitted to them. In earlier blind tests against measurement, all three passed our mark on hydrogen and missed it on single donors, and r²SCAN passed it on 3d metals and missed it on single acceptors. A level in the gap is never negative, so the tally of signs says nothing here."], "members": [{"member": "Ta3N5 (Cmcm)", "note": "It is (+1/−2) in r²SCAN. It is (+1/−3) in HSE06 and DD-RSH-CAM.", "r²SCAN": 1.07, "HSE06": 0.91, "DD-RSH-CAM": 0.92}, {"member": "SrBi2Ta2O9 (Cmc2_1)", "note": "It is (+1/−2) in r²SCAN. It isn't settled in DD-RSH-CAM. It has no larger supercell.", "r²SCAN": 2.64, "HSE06": 2.88}, {"member": "Ta2O5 (C2/c)", "note": "It is (+1/−2) in r²SCAN.", "r²SCAN": 3.31, "HSE06": 3.35, "DD-RSH-CAM": 3.57}, {"member": "LiTaO3 (R3c)", "note": "It is (+1/−2) in r²SCAN and HSE06. It is (+2/−2) in DD-RSH-CAM. HSE06 isn't given the part of the larger supercell's change that it has already gained. It was also given starting structures that our other runs suggested, which other members may have lacked.", "r²SCAN": 4.0, "HSE06": 3.84, "DD-RSH-CAM": 4.12}], "agreement": {"margin": 0.05, "all methods": {"on_each_member's_sign": {"agree": 4, "disagree": 0}, "on_each_pair's_order": {"agree": 6, "disagree": 0}}, "HSE06 against r²SCAN": {"on_each_member's_sign": {"agree": 4, "disagree": 0}, "on_each_pair's_order": {"agree": 6, "disagree": 0}, "mean_difference": -0.01, "mean_absolute_difference_as_percent_of_the_mean_size": 5.4, "mean_absolute_difference_in_changes_between_members_as_percent_of_their_mean_size": 14.8}, "DD-RSH-CAM against r²SCAN": {"on_each_member's_sign": {"agree": 3, "disagree": 0}, "on_each_pair's_order": {"agree": 3, "disagree": 0}, "mean_difference": 0.0767, "mean_absolute_difference_as_percent_of_the_mean_size": 6.3, "mean_absolute_difference_in_changes_between_members_as_percent_of_their_mean_size": 14.0}}}, {"quantity": "the acceptor level, at which it turns negative, in eV above the valence-band top", "methods_and_checks": ["Each member is one guest atom in a supercell at one k-point, corrected for the cell's size, and usually by a larger cell in r²SCAN, which in narrow gaps has four. With VASP its structures were searched for in PBEsol and relaxed in r²SCAN, with rVV10 where that is named. The hybrids HSE06 and DD-RSH-CAM, in our DFT code, start mainly from those and from each other's, and r²SCAN's levels are set against HSE06's band edges, so the three aren't independent. Spin–orbit coupling is left out. Where an element has several sites, members may be on different ones. A value that isn't settled is left out, and the members' own records have further doubts. On 104 measured levels r²SCAN was 14% of the gap off on average, which passed our mark. It missed on 3d metals on a site and in Ge. On 105 measured levels HSE06 was 13% of the gap off on average, which passed our mark. It missed on 3d metals on a site, on interstitials and in Ge. On 98 measured levels DD-RSH-CAM was 16% of the gap off on average, which passed our mark. It missed on 3d metals on a site, on interstitials, in Ge, on single acceptors, on interstitial hydrogen and on 3d metals. The tests of the method as it's run here weren't blind: the calculation, and our rules for which values count, were refined after results on those cases had been seen, though nothing was fitted to them. In earlier blind tests against measurement, all three passed our mark on hydrogen and missed it on single donors, and r²SCAN passed it on 3d metals and missed it on single acceptors. A level in the gap is never negative, so the tally of signs says nothing here."], "members": [{"member": "Ta3N5 (Cmcm)", "note": "It is (+1/−2) in r²SCAN. It is (+1/−3) in HSE06 and DD-RSH-CAM.", "r²SCAN": 1.2, "HSE06": 1.36, "DD-RSH-CAM": 1.39}, {"member": "SrBi2Ta2O9 (Cmc2_1)", "note": "It is (+1/−2) in r²SCAN. It is (0/−2) in HSE06. It isn't settled in DD-RSH-CAM. It has no larger supercell.", "r²SCAN": 1.12, "HSE06": 1.33}, {"member": "Ta2O5 (C2/c)", "note": "It is (+1/−2) in r²SCAN. It is (0/−2) in HSE06. It is (0/−3) in DD-RSH-CAM.", "r²SCAN": 1.43, "HSE06": 1.7, "DD-RSH-CAM": 2.38}, {"member": "LiTaO3 (R3c)", "note": "It is (+1/−2) in r²SCAN and HSE06. It is (+2/−2) in DD-RSH-CAM. HSE06 isn't given the part of the larger supercell's change that it has already gained. It was also given starting structures that our other runs suggested, which other members may have lacked.", "r²SCAN": 1.43, "HSE06": 1.59, "DD-RSH-CAM": 2.42}], "agreement": {"margin": 0.05, "all methods": {"on_each_member's_sign": {"agree": 4, "disagree": 0}, "on_each_pair's_order": {"agree": 4, "disagree": 0, "too_close_to_tell": 2}}, "HSE06 against r²SCAN": {"on_each_member's_sign": {"agree": 4, "disagree": 0}, "on_each_pair's_order": {"agree": 4, "disagree": 0, "too_close_to_tell": 2}, "mean_difference": 0.2, "mean_absolute_difference_as_percent_of_the_mean_size": 15.4, "mean_absolute_difference_in_changes_between_members_as_percent_of_their_mean_size": 32.8}, "DD-RSH-CAM against r²SCAN": {"on_each_member's_sign": {"agree": 3, "disagree": 0}, "on_each_pair's_order": {"agree": 2, "disagree": 0, "too_close_to_tell": 1}, "mean_difference": 0.71, "mean_absolute_difference_as_percent_of_the_mean_size": 52.5, "mean_absolute_difference_in_changes_between_members_as_percent_of_their_mean_size": 347.8}}}, {"quantity": "formation energy from the elements at 0 K, with the Fermi level in mid-gap, in eV", "methods_and_checks": ["The guest comes from its element at 0 K, and any atom that it replaces returns to its own, so no compound limits their chemical potentials. The Fermi level is in the middle of HSE06's gap, and each method has its own lowest charge there. The elements have r²SCAN's structures and magnetic orders in each method, but for weak moments and moves worth under 0.05 eV, and any change that r²SCAN found in a larger supercell is added in each. Unless it's noted otherwise, the r²SCAN and rev-vdW-DF2 values are VASP's, shifted by our DFT code's difference from it on single points in r²SCAN. The HSE06 value comes from the same code and supercells as its levels, with no dispersion forces. The rev-vdW-DF2 value comes from single points in VASP on r²SCAN's structures and spins, at each charge within 0.5 eV of the lowest in r²SCAN. HSE06's and rev-vdW-DF2's formation energies haven't been checked against measurements."], "members": [{"member": "Ta3N5 (Cmcm)", "note": "The charge in mid-gap is +2 in r²SCAN, +1 in HSE06, +2 in rev-vdW-DF2. HSE06's value rests on elemental Ta, and a hybrid is poorly suited to a metal with partly filled d bands.", "r²SCAN": 7.69, "HSE06": 7.42, "rev-vdW-DF2": 7.5}, {"member": "SrBi2Ta2O9 (Cmc2_1)", "note": "The charge in mid-gap is −2 in r²SCAN, −3 in HSE06, −2 in rev-vdW-DF2. HSE06's value rests on elemental Ta, and a hybrid is poorly suited to a metal with partly filled d bands. It has no larger supercell.", "r²SCAN": 10.34, "HSE06": 10.16, "rev-vdW-DF2": 10.1}, {"member": "Ta2O5 (C2/c)", "note": "HSE06's value rests on elemental Ta, and a hybrid is poorly suited to a metal with partly filled d bands.", "r²SCAN": 10.13, "HSE06": 9.92, "rev-vdW-DF2": 9.97}, {"member": "LiTaO3 (R3c)", "note": "The charge in mid-gap is −2 in r²SCAN, −3 in HSE06, −2 in rev-vdW-DF2. HSE06's value rests on elemental Ta, and a hybrid is poorly suited to a metal with partly filled d bands. HSE06 isn't given the part of the larger supercell's change that it has already gained. It was also given starting structures that our other runs suggested, which other members may have lacked.", "r²SCAN": 10.09, "HSE06": 9.98, "rev-vdW-DF2": 9.9}], "agreement": {"margin": 0.1, "all methods": {"on_each_member's_sign": {"agree": 4, "disagree": 0}, "on_each_pair's_order": {"agree": 5, "disagree": 0, "too_close_to_tell": 1}}, "HSE06 against r²SCAN": {"on_each_member's_sign": {"agree": 4, "disagree": 0}, "on_each_pair's_order": {"agree": 5, "disagree": 0, "too_close_to_tell": 1}, "mean_difference": -0.193, "mean_absolute_difference_as_percent_of_the_mean_size": 2.0, "mean_absolute_difference_in_changes_between_members_as_percent_of_their_mean_size": 6.4}, "rev-vdW-DF2 against r²SCAN": {"on_each_member's_sign": {"agree": 4, "disagree": 0}, "on_each_pair's_order": {"agree": 5, "disagree": 0, "too_close_to_tell": 1}, "mean_difference": -0.195, "mean_absolute_difference_as_percent_of_the_mean_size": 2.0, "mean_absolute_difference_in_changes_between_members_as_percent_of_their_mean_size": 3.0}}}]}